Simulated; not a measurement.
{"formula": "ScTaFeCo", "space_group": "F-43m", "property": "plasma frequency and Fermi velocity", "method": {"name": "r²SCAN", "program": "The DFT code and BoltzTraP2 26.3.1", "known_error": "In our tests on 28 metals, its plasma frequencies missed the measured ones by 13% in the median and were mostly too high, most of all in the magnets Fe and FeSn, at 1.7 and 2.6 times the measured."}, "notes": ["BoltzTraP2 interpolated the bands from 120 irreducible k-points. The sums over the Fermi surface are at 300 K, without spin–orbit coupling. The plasma frequency is Drude's, unscreened. All electrons are taken to have one mean free path λ, which isn't calculated. Correlations that make electrons heavier are left out.", "These are the figures of the magnetic order that is given, and can change much with that order.", "The remaining notes are on the crystal's structure and ground state.", "r²SCAN puts the magnetic metals Cr, Fe and Co too low in energy beside many of their compounds, so one that has been made can seem unstable, most of all where that element is among its competing phases.", "r²SCAN can give a metal moments that are too large, or that the real one lacks, and can choose the wrong order."], "structure": {"cell": {"a": 6.165}, "sites": [["Sc", "4a", 0, 0, 0], ["Ta", "4b", 0.5, 0.5, 0.5], ["Fe", "4c", 0.25, 0.25, 0.25], ["Co", "4d", 0.75, 0.75, 0.75]], "relaxed_in": "r²SCAN", "starting_structure": "a calculated one from the Alexandria database"}, "values": {"plasma_frequency_eV": 4.17, "rms_fermi_velocity_1e5_m_per_s": 4.79, "resistivity_times_mean_free_path_1e-16_ohm_m2": 13.9, "spin_polarisation_of_current_percent": 70}, "ground_state": {"method": "r²SCAN", "program": "dft", "energy_above_hull_meV_per_atom": 110, "magnetic_order": "ferromagnetic"}, "notes_on_the_results": {"notes": ["The mean plasma frequency is 3.84 eV for the majority spin and 1.61 eV for the minority spin, which add in squares. In these sums the two spins have 0.36 and 0.06 states per eV and atom, with root-mean-square velocities of 4.78 and 4.90 × 10⁵ m/s. With one relaxation time, the current's spin polarisation is 70%, in favour of the majority spin."]}, "run_times": {"this_property": ["r²SCAN single point with band energies, 2 runs (4 atoms, 16×16×16 k-mesh, spin-polarised): 30 s (bands at 56 k-points) and 34 s (bands at 120 k-points) on 4 vCPUs (Intel Xeon).", "r²SCAN single point with band energies (4 atoms, 16×16×16 k-mesh, bands at 320 k-points, spin-polarised): 13 s on 16 vCPUs (Intel Xeon).", "BoltzTraP2, band interpolation and Boltzmann transport, 2 runs (4 atoms, 8 bands): 9 s (56 irreducible k-points) and 9 s (120 irreducible k-points) on 4 vCPUs (AMD EPYC).", "Together these used 8.9 vCPU-minutes."]}}